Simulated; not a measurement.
{"film": "amorphous Ga–Zn oxide (Ga:Zn = 1:5)", "defect": "an oxygen vacancy", "series": "Oxygen vacancies in amorphous Ga–Zn oxide (Ga:Zn = 1:5), from site to site", "method": "Plane-wave PAW DFT in our DFT code, at the one k-point (¼, ¼, ¼) and at the film's own fixed lattice. r²SCAN found the structures, with the middle of a smooth cutoff at 330 eV in the searches and then at 540 eV. HSE06, DD-PBE0 and HISS are single points at those structures, at 510 eV. DD-PBE0 has 1/ε∞ = 0.288 of exact exchange, by the film's calculated ε∞, and HISS is a double range-separated hybrid. An even number of electrons was relaxed without spin, and then tested for a lower magnetic state in r²SCAN, but in the hybrids only at saddles with a narrow gap. \"HSE06, relaxed\" is no single point, but has each structure converged again in HSE06. At each charge DFT relaxed starting structures about the site, and for a full shell that stayed there a learned potential proposed more. The lowest form at the site was taken, which needn't be the lowest in the cell. Where hops were searched, it then settled, step by step, into any lower minimum that it reaches with its electrons kept, either over less than 0.2 eV or, if that minimum is no hop away, by a way no higher than its lowest hop. Values are for the settled form unless they say otherwise. A vacancy lies at that O site of the perfect film which is left over when all O are matched to those by the least movement, so it can move while trapped electrons stay on some of the same metals. An ionised one often settles at another site, and its main level then includes that move. Annealing, which wasn't done, would let an ionised one find lower sites and the glass close up further about it, and so raise its levels. A formation energy has the Fermi level at the conduction edge, counts O from ½O₂ and H from ½H₂ at rest, and has Kumagai and Oba's correction for a charge's images. A level (q/q′) is the Fermi level at which those charges tie. Levels are counted from the same method's conduction edge in the perfect cell, with its atoms at rest, so a negative one is in the gap and a positive one in the band. That edge is at Γ, from a 2×2×2 mesh. Electrons that spread over more than a quarter of the atoms are the band's, and give no value. Atoms' shares and charges, lengths and harmonic wavenumbers are r²SCAN's. A free energy adds the ideal gas and three modes for each atom that comes or goes, and no other change in the film's vibrations or edges. To see whether the glass itself had relaxed, each full shell's form was undone, with any missing O put back in the best of up to 25 holes. A form one hop away wasn't, and may include such a gain. It's the end of one of the lowest few hops, and others may end lower. In, Ga and Zn count as bonded to O within 2.65, 2.35 and 2.5 Å, and to H within 2.45, 2.2 and 2.25. A bond to O is broken or made if it passes that by 0.15 Å on both sides. Coordinates are in Å from the O, the vacant site, the H or the middle of two H.", "film's_making": "The film is modelled by 7 cubic, periodic and stoichiometric cells of 150 atoms, with no surface and no hydrogen of their own. A learned potential cooled each from a melt, at 30 K/ps from 1,900 to 700 K, at no pressure. Most compositions were cooled more slowly, but those like this one then tend to crystallise. 1 more of this film's cells was dropped for beginning to crystallise. r²SCAN relaxed the cells to zero pressure, though a cube keeps a shear stress of about 1 GPa, and aged them: it put a vacancy (neutral, and +2) or a proton at each O, or a hydride beside each metal atom, relaxed, undid that and relaxed again, and kept any form that was over 0.04 eV lower with no O–O or metal–metal bond. A wider search can still find lower ones. A sputtered or ALD film isn't made so, and its structure may differ.", "known_errors": "At 34 sites r²SCAN's search was repeated with twice the effort and another seed. Of their 60 forms, 49 kept their energy within 0.05 eV. Seven came out lower, by up to 0.4 eV (about 30% of r²SCAN's gap), and four higher, by up to 0.75. Forms in five compositions were relaxed again in cells eight times as large, in r²SCAN at the lower cutoff and with no new search. Some bare vacancies then gave their electrons to the band, and fell by 0.4 to 1.5 eV (30% of r²SCAN's gap or more), so the small cell can hold forms that a film wouldn't. They were all three neutral ones whose filled level lay within 0.3 eV of the conduction edge, three of 13 from there to 0.7, and seven of nine at +1 within 0.6, but none of 13 deeper forms. With electrons kept at the defect, 39 levels moved by 0.05 eV (root mean square; 4% of that gap), and 81 formation energies by 0.06, but 20 others, in which more than five atoms move over 0.5 Å, by 0.18 (15%). At the same structures, 16 r²SCAN levels differed in VASP by 0.04 eV, and 40 formation energies by 0.07 (root mean squares; 3 and 5% of the gap). From each method's conduction edge, 29 levels lay on average 0.57 eV higher in r²SCAN than in the RPA with G₀W₀'s edge, and 0.40 higher in HSE06 (19 and 14% of G₀W₀'s gap). DD-PBE0's and HISS's differed from the RPA's by 2 and 5% of it (root mean squares), though their gaps are 17% wider. Where the ionised vacancy barely stays at its site, how far it settles depends on the search. ", "lab_check": "We found no measured thermodynamic level or formation energy of this defect in an amorphous film, so those and their trends with composition are unchecked. In crystalline ZnO, each method makes the vacancy deep, with no stable +1 charge, as is observed. Its filled level's depth there was 32% (1.0 eV) less than its absorption peak's energy in HSE06, which misses our bar of 0.8 eV, and 9 to 11% less in DD-PBE0 and HISS. With no bar set, 53 neutral vacancies' filled levels in amorphous InGaZnO₄ were compared with the mean optical depths of states in two sorts of transistor, which were put down to vacancies only by comparison with DFT. On average HSE06's were 17 and 31% too shallow, DD-PBE0's 36 and 13% too deep, and HISS's within 15%. HSE06's gap of amorphous InGaZnO₄ is 21% under measured ones, and DD-PBE0's and HISS's are 8 to 9% over.", "cell": {"atoms": "Ga12 Zn60 O78", "side_Å": 12.24, "film's_density_g/cm³": 5.27}, "site": "cell 6, site 72 (Ga2Zn), an O that was chosen at random, apart from its cell's others", "that_O_in_the_perfect_film": {"its_metals_(and_how_many_O_each_has)": "Ga at 1.81 Å (4 O), Ga at 1.86 Å (4 O), Zn at 1.95 Å (4 O)", "Bader_charge_e": -1.32, "electron's_potential_energy_over_the_mean_at_O_eV": 0.02, "atoms_within_3.5_Å_xyz": "O 0.00 0.00 0.00; Ga 0.43 0.76 -1.59; Ga 0.69 -1.72 0.10; Zn -0.46 0.71 1.76; O -0.47 -2.45 -1.11; O 1.45 0.91 2.14; O 0.35 2.54 -1.19; O -1.99 -0.70 1.88; Zn -1.83 -1.17 -1.89; O 2.59 -1.42 -0.04; O -0.67 0.03 -2.94; O 0.48 -2.50 1.73; O 2.10 0.48 -2.23; Zn 2.93 0.23 1.01; O -3.29 -0.41 -0.83"}, "cell's_gap_eV": {"r²SCAN": 1.38, "HSE06": 2.57, "DD-PBE0": 3.63, "HISS": 3.46, "HSE06, relaxed": 2.59}, "calculated_static_permittivity_in_the_correction": 11.1, "charges": [{"charge": "+2", "starting_structures": "27, of which 10 went to another place or bonding", "has_settled_at_another_O_site": {"its_metals_(and_how_many_O_each_has)": "Ga at 1.93 Å (4 O), Zn at 1.99 Å (4 O), Zn at 2.06 Å (5 O), Zn at 2.16 Å (4 O)", "Bader_charge_e": -1.29, "electron's_potential_energy_over_the_mean_at_O_eV": -0.3}, "from_the_chosen_site_Å": 2.95, "film's_change": {"furthest_move": "O by 1.55 Å", "move_over_0.5_Å": "4 O, 2 Zn and 1 Ga", "bonds_broken": "8 Zn–O", "bonds_made": "2 Ga–O and 4 Zn–O"}, "atoms_within_3.5_Å_xyz": "O -1.29 0.86 -0.11; Zn 0.09 1.60 1.19; Zn 0.35 0.12 -2.42; O 0.69 0.13 2.41; Zn 2.50 -0.57 0.14; Ga -2.55 -0.32 0.41; O 1.83 -1.37 -1.48; Zn -0.45 -1.33 2.66; O -0.23 1.97 -2.33; Ga -1.87 1.93 -1.53; O -2.15 -1.48 1.75; O 0.96 3.05 0.15", "formation_energy_eV": {"r²SCAN": 3.22, "HSE06": 3.53, "DD-PBE0": 4.46, "HISS": 4.42, "HSE06, relaxed": 3.55}, "of_which_the_images'_correction_in_r²SCAN_eV": 0.42, "a_lower_form_one_hop_away": {"hop": "the vacancy moves", "barrier_in_r²SCAN_eV": 0.88, "formation_energy_eV": {"r²SCAN": 2.87, "HSE06": 3.16, "DD-PBE0": 4.09, "HISS": 4.12, "HSE06, relaxed": 3.17}}, "formation_energy_at_the_chosen_site,_before_it_settles_eV": {"r²SCAN": 3.45, "HSE06": 3.83, "DD-PBE0": 4.77, "HISS": 4.77, "HSE06, relaxed": 3.85}}, {"charge": "+1", "starting_structures": "3, of which 1 gave electrons to the conduction band", "trapped_electrons": {"of_the_highest_filled_level": "Ga with 3 O has 16% (and gains 0.41 e), Ga with 3 O has 15% (and gains 0.39 e)", "closest_of_those_metals": "Ga–Ga at 2.67 Å, against 3.01 in the perfect film"}, "film's_change": {"furthest_move": "Zn by 1.13 Å", "move_over_0.5_Å": "5 Zn, 1 Ga and 2 O", "bonds_broken": "1 Ga–O and 5 Zn–O", "bonds_made": "1 Ga–O and 5 Zn–O"}, "trapped_electrons'_Kohn–Sham_level_eV": {"r²SCAN": -1.48, "HSE06": -2.39, "DD-PBE0": -3.42, "HISS": -3.18}, "formation_energy_eV": {"r²SCAN": 3.85, "HSE06": 4.03, "DD-PBE0": 4.54, "HISS": 4.69}, "of_which_the_images'_correction_in_r²SCAN_eV": 0.16}, {"charge": "0", "starting_structures": "38, of which 9 gave electrons to the conduction band", "trapped_electrons": {"of_the_highest_filled_level": "Ga with 3 O has 16% (and gains 0.61 e), Ga with 3 O has 16% (and gains 0.59 e)", "closest_of_those_metals": "Ga–Ga at 2.42 Å, against 3.01 in the perfect film"}, "film's_change": {"furthest_move": "Zn by 0.98 Å", "move_over_0.5_Å": "2 Zn, 1 Ga and 1 O", "bonds_broken": "1 Ga–O and 3 Zn–O", "bonds_made": "1 Ga–O and 2 Zn–O"}, "atoms_within_3.5_Å_xyz": "Ga -0.06 -1.25 0.24; Ga 0.47 0.49 -1.37; O -1.54 -0.84 1.51; Zn -0.39 0.53 2.51; O 0.32 2.34 -1.14; O -0.87 -2.32 -1.00; O 1.42 1.01 2.06; O 0.58 -2.37 1.57; O -0.63 0.00 -2.93; O 2.11 0.38 -2.18; Zn -1.99 -1.11 -2.10; Zn 2.95 0.28 0.98; O 2.98 -1.41 0.08; O -3.27 -0.30 -0.89; Ga -3.15 -1.24 0.66", "trapped_electrons'_Kohn–Sham_level_eV": {"r²SCAN": -1.09, "HSE06": -1.9, "DD-PBE0": -2.88, "HISS": -2.55, "HSE06, relaxed": -1.89}, "formation_energy_eV": {"r²SCAN": 3.13, "HSE06": 2.96, "DD-PBE0": 3.01, "HISS": 3.23, "HSE06, relaxed": 2.96}}], "level_(+2/0)_from_the_conduction_edge_eV": {"r²SCAN": -0.04, "HSE06": -0.29, "DD-PBE0": -0.72, "HISS": -0.59, "HSE06, relaxed": -0.3}, "that_level_with_the_lower_forms_one_hop_away_eV": {"r²SCAN": 0.13, "HSE06": -0.1, "DD-PBE0": -0.54, "HISS": -0.44, "HSE06, relaxed": -0.11}, "stable_charge_at_the_conduction_edge,_before_any_hop": {"r²SCAN": "0", "HSE06": "0", "DD-PBE0": "0", "HISS": "0", "HSE06, relaxed": "0"}, "those_methods_agree_on_it": true, "levels_with_every_charge_at_the_chosen_site_eV": {"(+2/0)": {"r²SCAN": -0.16, "HSE06": -0.44, "DD-PBE0": -0.88, "HISS": -0.77, "HSE06, relaxed": -0.45}, "(+2/+1)": {"r²SCAN": 0.4, "HSE06": 0.2, "DD-PBE0": -0.23, "HISS": -0.08}, "(+1/0)": {"r²SCAN": -0.72, "HSE06": -1.08, "DD-PBE0": -1.53, "HISS": -1.46}}, "correlation_energy_U_there,_the_second_electron's_level_less_the_first's_eV": {"r²SCAN": -1.12, "HSE06": -1.28, "DD-PBE0": -1.3, "HISS": -1.38}, "notes": ["At charge +1, the program warns of unconfirmed_state in HSE06, DD-PBE0, HISS and relaxed HSE06.", "At charge +1, relaxing in HSE06 led to another structure, with a move of 0.5 Å, so that has no value.", "In r²SCAN, the other charge is the stable one after that hop."], "note_on_the_runs": "A run of rough relaxations has up to four, with the time of all and the steps of the longest.", "run_times": ["rough r²SCAN relaxations of a search, in our DFT code, 42 runs (149 to 150 atoms): 62 to 1,359 s each on 4 vCPUs (AMD EPYC, Intel Xeon).", "relaxations with a learned potential, and not DFT, 2 runs (149 atoms): 5 to 7 s each on one shared H100.", "r²SCAN relaxation and single point, in our DFT code, 5 runs (149 to 150 atoms): 136 to 641 s each on 8 vCPUs (AMD EPYC, Intel Xeon).", "single points in HSE06, DD-PBE0, HISS, with the search for lower states, in our DFT code, 3 runs (149 to 150 atoms): 35 to 67 s each on one H100.", "HSE06 relaxation and single point, in our DFT code, 3 runs (149 to 150 atoms): 18 to 23 s each on one H100.", "single points in HSE06, DD-PBE0, HISS, with the search for lower states, in our DFT code, 2 runs (149 atoms): 1,084 to 5,828 s each on 16 vCPUs (AMD EPYC, Intel Xeon).", "HSE06 relaxation and single point, in our DFT code, 2 runs (149 atoms): 633 to 2,541 s each on 16 vCPUs (AMD EPYC, Intel Xeon).", "the molecule O₂ in each method, in our DFT code (2 atoms): 270 s on 8 vCPUs (AMD EPYC).", "r²SCAN force constants by finite differences, in our DFT code (150 atoms): 312 s on 8 vCPUs (Intel Xeon).", "single points in r²SCAN, HSE06, DD-PBE0, HISS, with the search for lower states, in our DFT code (150 atoms): 99 s on one H100.", "single points in HSE06, with the search for lower states, in our DFT code (150 atoms): 33 s on one H100."]}